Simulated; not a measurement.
{"formula": "CrP2O6", "space_group": "C2/c", "property": "effective masses", "method": {"name": "r²SCAN+U without spin–orbit coupling or phonons, as the bare bands' conductivity masses, averaged over each edge's carriers at 300 K", "program": "The DFT code and BoltzTraP2 26.3.1"}, "notes": ["A carrier's mass is the harmonic mean over directions.", "The distance to the next band is the least at one k-point, among the states within 0.1 eV of the edge.", "The masses are averaged over magnetic domains.", "The moments are held in their order, which a real crystal may have lost at 300 K. Another order, even of nearly the same energy, can halve or double a heavy mass.", "Values are capped at 50 mₑ. A heavier mass is only rough, and the interpolation's noise can make it far too light.", "These masses can depend strongly on the U, and with the same U two codes differed by a quarter in one of our tests. Real carriers in such a crystal may hop as small polarons, which are left out.", "The remaining notes are on the crystal's structure and ground state.", "In our tests on oxides, the gap in r²SCAN with a U missed measured ones by 0.5 eV on average, and was about as often too wide as too narrow.", "r²SCAN+U can choose the wrong magnetic order, or give one to a crystal that really has none."], "caution": "Some of these results are doubtful; see the notes after them.", "structure": {"cell": {"a": 10.227, "b": 11.886, "c": 4.608, "beta": 105.19}, "sites": [["Cr", "4e", 0, 0.2149, 0.25], ["P", "8f", 0.2207, 0.4243, 0.4498], ["O", "8f", 0.1262, 0.332, 0.4735], ["O", "8f", 0.1311, 0.0954, 0.4393], ["O", "8f", 0.1818, 0.4651, 0.1086]], "relaxed_in": "r²SCAN+U (U = 1 eV on Cr)", "starting_structure": "a calculated one from the Alexandria database"}, "values": {"electron_mass_mₑ": 45, "electron_masses_by_direction_mₑ": {"at 10° from the normal to the bc plane": 26, "along b": 48, "at 10° from c": "over 50"}, "electron_density_of_states_mass_mₑ": 18, "effective_density_of_conduction_states_at_300_K_per_cm3": 1.9e+21, "distance_to_the_next_conduction_band_of_its_spin_eV": 0.0, "hole_mass_mₑ": 22, "hole_masses_by_direction_mₑ": {"at 11° from the normal to the bc plane": 8.0, "along b": "over 50", "at 11° from c": "over 50"}, "hole_density_of_states_mass_mₑ": 17, "effective_density_of_valence_states_at_300_K_per_cm3": 1.7e+21, "distance_to_the_next_valence_band_of_its_spin_eV": 0.0}, "ground_state": {"method": "r²SCAN+U", "program": "dft", "energy_above_hull_meV_per_atom": 79, "magnetic_order": "antiferromagnetic"}, "notes_on_the_results": {"notes": ["Electrons: 25.6 mₑ at 10° from the normal to the bc plane, 47.8 along b and 150 at 10° from c, with a harmonic mean of 45.1. Their density-of-states mass, with all bands and valleys, is 18.0 mₑ. At the edge's own wavevector, the next band of its spin lies 0.10 eV higher. Among the states within 0.1 eV of the edge, that vertical distance falls to zero.", "Holes: 7.95 mₑ at 11° from the normal to the bc plane, 99 along b and 570 at 11° from c, with a harmonic mean of 21.8. Their density-of-states mass, with all bands and valleys, is 16.9 mₑ. At the edge's own wavevector, the next band of its spin lies 0.04 eV lower. Among the states within 0.1 eV of the edge, that vertical distance falls to zero.", "HSE06 puts a band edge in another valley, so the masses may differ from these.", "The magnetic cell is twice as large as the crystal's primitive cell. That folds the bands, so the next band can be the same one, brought from another wavevector.", "The remaining notes are on the crystal's structure and ground state.", "Another structure of this formula, one from the Materials Project in space group C2/c too but with its atoms arranged differently, lies 28 meV per atom below the crystal."], "on_the_method": {"known_error": "We have no test on magnets or on bands as narrow as its electrons' and holes', whose masses depend strongly on the functional and the U, and whose real carriers often hop as small polarons."}}, "run_times": {"this_property": ["r²SCAN+U single point with band energies, 6 runs (36 atoms, 72 k-points, spin-polarised): from 40 s (bands at 1 k-point) to 7.8 min (bands at 320 k-points) on 16 vCPUs, summing to 14 min.", "BoltzTraP2, band interpolation and Boltzmann transport (36 atoms, 22 bands, 330 irreducible k-points): 9 s on 4 vCPUs (Intel Xeon).", "Together these used 3.8 vCPU-hours."]}}